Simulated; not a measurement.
{"formula": "Na3La2ScTe6", "space_group": "C2/m", "property": "electric field gradients and quadrupole couplings", "method": {"name": "r²SCAN+rVV10", "program": "dft", "known_error": "In our tests on 74 crystals, 83 quadrupole couplings of various elements lay typically 10% from the measured ones, and within 25% four times in five, though small ones can be far off."}, "notes": ["The gradients are for atoms at rest. Vzz is the tensor's principal value of largest size. A coupling is the size of eQVzz/h, for the isotope's tabulated quadrupole moment Q (Stone, IAEA, INDC(NDS)-0833, 2021). A site's number counts its element's sites in the structure's order.", "Spin–orbit coupling is left out, which can move the gradients at and beside Te. In our tests it moved some heavy elements' by next to nothing, and Bi's in Bi₂Se₃ by over half.", "The remaining notes are on the crystal's structure and ground state.", "The gap in r²SCAN+rVV10 is typically 20 to 30% too narrow, by our tests.", "With spin–orbit coupling a gap in r²SCAN+rVV10 is usually too narrow, so it needn't be nearer the real one than the gap without."], "values": {"sites": {"Na1": {"Vzz_1e21_V_per_m2": 0.51, "asymmetry": 0.24, "Vzz_axis": "towards a neighbouring Te", "isotope": "23Na", "quadrupole_coupling_size_MHz": 1.27, "highest_NQR_line_MHz": 0.643}, "Na2": {"Vzz_1e21_V_per_m2": -0.25, "asymmetry": 0.03, "Vzz_axis": "towards a neighbouring Te", "isotope": "23Na", "quadrupole_coupling_size_MHz": 0.621, "highest_NQR_line_MHz": 0.311}, "La": {"Vzz_1e21_V_per_m2": 1.91, "asymmetry": 0.15, "isotope": "139La", "quadrupole_coupling_size_MHz": 9.49, "highest_NQR_line_MHz": 2.03}, "Sc": {"Vzz_1e21_V_per_m2": -0.48, "asymmetry": 0.41, "isotope": "45Sc", "quadrupole_coupling_size_MHz": 2.55, "highest_NQR_line_MHz": 0.536}, "Te1": {"Vzz_1e21_V_per_m2": 7.83, "asymmetry": 0.05}, "Te2": {"Vzz_1e21_V_per_m2": 7.74, "asymmetry": 0.02}}}, "structure": {"cell": {"a": 7.778, "b": 13.479, "c": 7.836, "beta": 109.45}, "sites": [["Na", "2a", 0, 0, 0], ["Na", "4g", 0, 0.3278, 0], ["La", "4h", 0, 0.1659, 0.5], ["Sc", "2d", 0, 0.5, 0.5], ["Te", "4i", 0.2691, 0, 0.7372], ["Te", "8j", 0.2351, 0.344, 0.7381]], "relaxed_in": "r²SCAN+rVV10", "starting_structure": "a calculated one from the Alexandria database"}, "ground_state": {"method": "r²SCAN+rVV10", "program": "dft", "energy_above_hull_meV_per_atom": 18, "magnetic_order": "none"}, "run_times": {"this_property": ["r²SCAN+rVV10 single point with electric field gradients (12 atoms, 108 k-points): 15 s on 16 vCPUs (Intel Xeon)."]}}